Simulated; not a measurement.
{"formula": "C9H14ClNO4S2", "space_group": "P-1", "property": "effective masses", "method": {"name": "r²SCAN+rVV10 without spin–orbit coupling or phonons, as the bare bands' conductivity masses, averaged over each edge's carriers at 300 K", "program": "The DFT code and BoltzTraP2 26.3.1"}, "notes": ["A carrier's mass is the harmonic mean over directions.", "The distance to the next band is the least at one k-point, among the states within 0.1 eV of the edge.", "A density-of-states mass gives the effective density of states at 300 K, and can lie under the conductivity mass where a band isn't parabolic.", "Values are capped at 50 mₑ. A heavier mass is only rough, and the interpolation's noise can make it far too light.", "Coordinates of k are in the reciprocal axes of the conventional cell.", "The remaining notes are on the crystal's structure and ground state.", "In a crystal of molecules, the gap in r²SCAN+rVV10 was typically 35 to 45% narrower than by G₀W₀ in our tests."], "structure": {"cell": {"a": 5.873, "b": 9.291, "c": 11.677, "alpha": 70.92, "beta": 90.66, "gamma": 80.34}, "sites": [["C", "2i", 0.0041, 0.2485, 0.3645], ["C", "2i", 0.0478, 0.3732, 0.4117], ["C", "2i", 0.0823, 0.9888, 0.7223], ["C", "2i", 0.1059, 0.0843, 0.2413], ["C", "2i", 0.1481, 0.2008, 0.2841], ["C", "2i", 0.162, 0.6231, 0.0405], ["C", "2i", 0.1836, 0.8268, 0.6007], ["C", "2i", 0.2274, 0.9438, 0.6425], ["C", "2i", 0.4504, 0.448, 0.8132], ["H", "2i", 0.107, 0.538, 0.6017], ["H", "2i", 0.0639, 0.608, 0.1208], ["H", "2i", 0.0932, 0.3261, 0.5096], ["H", "2i", 0.0559, 0.7022, 0.9607], ["H", "2i", 0.176, 0.0122, 0.0926], ["H", "2i", 0.1872, 0.4286, 0.3673], ["H", "2i", 0.2305, 0.5128, 0.0283], ["H", "2i", 0.2951, 0.2568, 0.2539], ["H", "2i", 0.28, 0.4226, 0.7995], ["H", "2i", 0.3477, 0.1314, 0.1112], ["H", "2i", 0.3904, 0.9438, 0.2038], ["H", "2i", 0.3725, 1.0012, 0.6124], ["H", "2i", 0.4543, 0.5499, 0.2667], ["H", "2i", 0.4392, 0.5551, 0.8341], ["O", "2i", 0.0594, 0.7389, 0.2631], ["O", "2i", 0.1729, 0.0639, 0.9091], ["O", "2i", 0.354, 0.181, 0.7226], ["O", "2i", 0.4562, 0.2858, 0.0472], ["N", "2i", 0.262, 0.0392, 0.158], ["S", "2i", 0.1412, 0.1374, 0.777], ["S", "2i", 0.4005, 0.7115, 0.0616], ["Cl", "2i", 0.3694, 0.7746, 0.5011]], "relaxed_in": "r²SCAN+rVV10", "starting_structure": "a measured one from the Crystallography Open Database"}, "values": {"electron_mass_mₑ": 3.8, "electron_masses_by_direction_mₑ": {"along a": 1.5, "at 11° from b": 8.9, "at 3° from the normal to the ab plane": "over 50"}, "electron_density_of_states_mass_mₑ": 4.9, "effective_density_of_conduction_states_at_300_K_per_cm3": 2.7e+20, "conduction_bottom_at": "zone-boundary point k = (0.5, 0, −0.5)", "distance_to_the_next_conduction_band_eV": 0.06, "hole_mass_mₑ": 9.6, "hole_masses_by_direction_mₑ": {"at 5° from b": 4.6, "at 10° from a": 12, "at 9° from the normal to the ab plane": "over 50"}, "hole_density_of_states_mass_mₑ": 6.0, "effective_density_of_valence_states_at_300_K_per_cm3": 3.7e+20, "valence_top_at": "zone-boundary point k = (0, 0.5, 0.5)", "distance_to_the_next_valence_band_eV": 0.14}, "ground_state": {"method": "r²SCAN+rVV10", "program": "dft", "energy_above_hull_meV_per_atom": 210, "magnetic_order": "none"}, "notes_on_the_results": {"notes": ["Electrons, whose edge lies at the zone-boundary point k = (0.5, 0, −0.5): 1.49 mₑ along a, 8.95 at 11° from b and 62 at 3° from the normal to the ab plane, with a harmonic mean of 3.76. Their density-of-states mass, with all bands and valleys, is 4.85 mₑ. At the edge's own wavevector, the next band lies 0.17 eV higher. Among the states within 0.1 eV of the edge, that vertical distance falls to about 0.06 eV.", "Holes, whose edge lies at the zone-boundary point k = (0, 0.5, 0.5): 4.60 mₑ at 5° from b, 12.4 at 10° from a and 70 at 9° from the normal to the ab plane, with a harmonic mean of 9.62. Their density-of-states mass, with all bands and valleys, is 6.02 mₑ. At the edge's own wavevector, the next band lies 0.32 eV lower. Among the states within 0.1 eV of the edge, that vertical distance falls to about 0.14 eV.", "The remaining notes are on the crystal's structure and ground state.", "Its volume ends 6% smaller than in the measured structure from which it began. The calculation leaves out thermal and zero-point expansion."], "on_the_method": {"known_error": "We have no test on crystals of molecules or on bands as narrow as its electrons' and holes', whose masses depend strongly on the functional, and whose real carriers often hop as small polarons."}}, "run_times": {"this_property": ["r²SCAN+rVV10 single point with band energies, 5 runs (62 atoms, 24 k-points): from 24 s (bands at 300 k-points) to 77 s (bands at 320 k-points) on 16 vCPUs, summing to 3.4 min.", "BoltzTraP2, band interpolation and Boltzmann transport (62 atoms, 7 bands, 374 irreducible k-points): 4 s on 4 vCPUs (Intel Xeon).", "Together these used 54 vCPU-minutes."]}}